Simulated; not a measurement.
{"formula": "Be2Ge2AsP3", "space_group": "C2", "property": "point defect", "of": {"defect": "interstitial H"}, "method": {"name": "r²SCAN supercell at one k-point, searched from several starting structures in PBEsol, corrected for its size, and set against HSE06's band edges", "program": "VASP 6.6.1, with our DFT code for the band edges and the permittivity, and pydefect 0.10.1 for the correction", "known_error": "Hydrogen's levels were 0.07 eV from measured ones on average in eight semiconductors; formation energies were 0.5 eV off for Schottky and Frenkel pairs, nearly all in halides, and a like calculation of neutral oxygen vacancies was 0.8 eV off."}, "notes": ["Charges from +1 to −1 were calculated, in a supercell of 48 atoms whose images lie 9.8 Å apart. There, at one mean-value k-point, away from Γ, VASP relaxed 13 defect structures with PBEsol, and then, with r²SCAN, the best at each charge that the defect held. A relaxation stops, often at its first step in the second functional, once it is predicted to gain under 4 meV more in the first or 8 meV in the second, and that gain is counted. One that runs out of steps may have up to 50 meV left. The size correction (after Kumagai and Oba) uses a static permittivity of 11.0 to 11.3 by axis.", "H₂ is taken as no richer than at 1000 K and 1 bar, and all else is at 0 K.", "Only its likeliest places were calculated, so a lower one may have been missed. Only the nearest neighbours are listed, so longer bonds may be left out."], "structure": {"cell": {"a": 11.739, "b": 5.235, "c": 5.241, "beta": 116.47}, "sites": [["Be", "4c", 0.1283, 0, 0.87], ["Ge", "4c", 0.1265, 0.513, 0.3815], ["As", "2a", 0, 0.2265, 0], ["P", "2b", 0, 0.7838, 0.5], ["P", "4c", 0.2499, 0.2571, 0.7739]], "relaxed_in": "r²SCAN", "starting_structure": "a calculated one from the Open Quantum Materials Database"}, "values": {"host_band_gap_eV": 1.48, "stable_charges": [1, -1], "transition_levels": [{"charges": "+1/-1", "above_valence_band_eV": 1.11, "below_conduction_band_eV": 0.37}], "formation_energy_with_fermi_level_at_valence_band_top_eV": {"+1": 1.18, "-1": 3.4}, "formation_energy_with_fermi_level_in_mid_gap_eV": 1.92, "growth_for_these_energies": {"favours_the_defect": "most", "chemical_potentials_from_elements_at_0_K_eV": {"H": -0.71}, "in_equilibrium_with": ["H₂ gas at 1000 K and 1 bar"]}}, "ground_state": {"method": "r²SCAN", "program": "our DFT code", "energy_above_hull_meV_per_atom": 4, "magnetic_order": "none"}, "notes_on_the_results": {"notes": ["Aligned by the mean electrostatic potential, HSE06's valence-band top lies 0.26 eV below r²SCAN's, and its conduction-band bottom 0.17 eV above r²SCAN's, whose gap is 1.04 eV with the supercell's settings. Unless it is said below, a deep level stays put while those edges move, so its depth changes by that edge's shift.", "The level (+1/−1) takes more than one electron at once (negative U), and there the charge 0 lies 0.33 eV higher by a hydrogen-like estimate.", "At a charge of +1, it has 1 P at 1.42 Å and 1 Be at 1.65 Å. At a charge of −1, it has 1 Ge at 1.63 Å.", "The remaining notes are on the crystal's structure and ground state.", "At its size, the gap in r²SCAN is typically 20 to 40% too narrow, by our tests, and can be under half the real one."]}, "run_times": {"this_property": ["Our DFT code, r²SCAN single point, 2 runs (8 atoms): 6 s (72 k-points) and 11 s (245 k-points) on 4 vCPUs (AMD EPYC).", "Our DFT code, HSE06 single point with band energies (8 atoms, 5×5×5 k-mesh, bands at 3 k-points): 60 s on 16 vCPUs (AMD EPYC).", "Our DFT code, r²SCAN single point with band energies (8 atoms, 128 k-points, bands at 4 k-points): 6 s on 4 vCPUs (AMD EPYC 9R45).", "Our DFT code, r²SCAN DFPT Γ-point phonons, permittivity and Born charges with their ground state (8 atoms, 147 k-points, 9×9×9 k-mesh for the density and further k-points of its own for the field's response): 51 s on 16 vCPUs (AMD EPYC).", "pydefect, finite-size charge corrections, 13 runs: 2 to 5 s each on 4 vCPUs (Intel Xeon), summing to 36 s.", "Its runs, timed or not, include those on the perfect crystal, and any on an element, but not those behind its hull of competing phases."]}}